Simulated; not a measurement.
{"formula": "K2TlNiF6", "space_group": "R-3", "property": "relaxed structure and formation energy", "method": {"name": "r²SCAN+U (U = 2.4 eV on Ni)", "program": "our DFT code", "known_error": "On oxides and halides with a U in our tests, it missed measured formation enthalpies by 0.03 eV per atom and volumes by 1% on average. Its competing phases and elements may have used any of our builds. Put on one zero, their energies agreed within 0.13 meV per atom in nine of ten, but about one magnetic run in fifty ended in another state."}, "notes": ["A learned potential took the relaxation's first steps, and DFT finished it. No distortion of lower symmetry was looked for, except any that an order of spins or orbitals brings, so the crystal may be unstable against one.", "The values with spin–orbit coupling rest on a further run, with no atom moved and the spins started along c. All the others leave it out. In our tests on six compounds, our DFT code and VASP differed by 0.01 eV per atom on average in the coupling's effect on the formation energy.", "The hull is built from a list of measured and predicted phases of these elements, in the same method. Most of those were relaxed by a learned potential and then loosely by DFT, which in a few left the potential's cell as it was.", "The energies of the metals with a U, and of O₂, F₂ and Cl₂, each have a shift that is fitted to measured formation enthalpies.", "In our tests on fluorides of Cr and Co, the method favoured the metal's higher valence by about 0.2 eV per metal atom, which bears on the energy above the hull.", "A label such as K1 counts that element's sites, in the structure's order.", "The formation energy is relative to bcc K, hcp Tl, Ni's fitted energy and F₂'s fitted energy.", "Its gap is called direct or indirect in the zone of the magnetic cell, which is twice as large as the crystal's primitive cell and folds its bands.", "In our tests on five chlorides and bromides, the gap in r²SCAN with a U was up to 1.5 eV too narrow. We have tested no fluoride, whose gap may be several eV too narrow.", "r²SCAN+U can choose the wrong magnetic order, or give one to a crystal that really has none."], "caution": "Some of these results are doubtful; see the notes after them.", "structure": {"cell": {"a": 6.093, "c": 29.726}, "sites": [["K", "6c", 0, 0, 0.1189], ["K", "6c", 0, 0, 0.361], ["Tl", "3a", 0, 0, 0], ["Tl", "3b", 0, 0, 0.5], ["Ni", "6c", 0, 0, 0.2432], ["F", "18f", 0.0207, 0.4448, 0.8693], ["F", "18f", 0.0421, 0.4339, 0.3869]], "relaxed_in": "r²SCAN+U (U = 2.4 eV on Ni)", "before_relaxation": {"source": "a calculated one from the Open Quantum Materials Database", "space_group": "I4/m", "cell": {"a": 5.906, "c": 8.641}, "sites": [["K", "4d", 0, 0.5, 0.25], ["Tl", "2a", 0, 0, 0], ["Ni", "2b", 0, 0, 0.5], ["F", "4e", 0, 0, 0.2719], ["F", "8h", 0.2135, 0.3361, 0]]}}, "values": {"formation_energy_eV_per_atom": -2.488, "energy_above_hull_meV_per_atom": 83, "band_gap_eV": 1.11, "gap_is_direct": false, "least_direct_gap_eV": 1.75, "density_g_per_cm3": 4.75, "volume_Å3_per_atom": 15.93, "magnetic_order": "antiferromagnetic", "kind_of_order_is_decided_in_this_method": true, "net_moment_μB_per_formula_unit": 0.0, "formation_energy_with_spin_orbit_eV_per_atom": -2.472, "band_gap_with_spin_orbit_eV": 1.11, "dimensions_of_bonding": 3, "is_polar": false, "nearest_neighbours_Å": {"Ni–F": 1.96, "Tl–F": 2.19, "K–F": 2.64}, "neighbours": {"K1": "9 F (3 at 2.67, 3 at 2.82 and 3 at 3.01 Å) [3 more F at 3.47 Å]", "K2": "6 F (3 at 2.64 and 3 at 2.91 Å)", "Tl1": "6 F at 2.60 Å [TlF₆ octahedron, angles 86 to 94°]", "Tl2": "6 F at 2.19 Å [TlF₆ octahedron, angles 82 to 98°]", "Ni": "6 F (3 at 1.96 and 3 at 2.08 Å) [NiF₆ octahedron, angles 86 to 92°]", "F1": "1 Ni at 2.08 Å, 1 Tl at 2.19 Å (Ni–F–Tl 158°) and 2 K at 2.67 and 3.01 Å", "F2": "1 Ni at 1.96 Å, 1 Tl at 2.60 Å and 3 K (1 at 2.64, 1 at 2.82 and 1 at 2.91 Å)"}, "shortest_distances_of_other_pairs_Å": {"K–Ni": 3.5, "K–Tl": 3.53, "K–K": 3.88}, "lowest_mixture_of_other_formulas": [{"formula": "KNiF3", "space_group": "Pm-3m", "share_of_atoms": 0.5, "formation_energy_eV_per_atom": -2.675, "structure_is_from": "the Materials Project"}, {"formula": "K2TlF5", "space_group": "Pnma", "share_of_atoms": 0.4, "formation_energy_eV_per_atom": -2.609, "structure_is_from": "Alexandria"}, {"formula": "TlF", "space_group": "Pbcm", "share_of_atoms": 0.1, "formation_energy_eV_per_atom": -1.893, "structure_is_from": "the Materials Project"}], "energy_above_that_mixture_meV_per_atom": 83}, "notes_on_the_results": {"notes": ["The crystal's relaxation began in space group I4/m with 10 atoms in the primitive cell, and didn't keep that symmetry.", "Through its 6 F, each Tl shares corners with 6 Ni. Through its 6 F, Ni shares corners with 6 Tl. That count leaves out K.", "Another structure of this formula, one from the Materials Project in space group Fm-3m, lies 34 meV per atom above the crystal.", "Against the structure on which the magnetic orders were first compared, the lowest one's relaxation shifts atoms by up to 0.59 Å.", "Occupations of the d shells' natural orbitals, out of 1 for each spin, with U = 2.4 eV on Ni: Ni, majority 1.00 × 3, 0.99 × 2 and minority 1.00 × 3, 0.11 × 2."]}, "run_times": {"relaxation_and_ground_state": ["The learned potential PET-OMat, first guess at the structure, which DFT may not use (10 atoms): 8 s on 4 vCPUs (Intel Xeon).", "Our DFT code, r²SCAN+U single point, 14 runs: from 8 s (10 atoms, 5×5×5 k-mesh, light settings) to 24 s (20 atoms, 64 k-points, spin-polarised, light settings) on 4 vCPUs (Intel Xeon), summing to 3.2 min.", "Our DFT code, r²SCAN+U single point, 11 runs (spin-polarised): from 7 s (20 atoms, 64 k-points, light settings) to 74 s (40 atoms, 64 k-points, light settings) on 16 vCPUs (Intel Xeon), summing to 5.3 min.", "Our DFT code, r²SCAN+U search for the lowest filling of the orbitals (10 atoms, 16 k-points, spin-polarised, light settings): 9 s on 4 vCPUs (Intel Xeon).", "Our DFT code, r²SCAN+U relaxation, 8 runs (spin-polarised): from 16 s (10 atoms, 6×6×6 k-mesh, 5 steps) to 4.7 min (40 atoms, 60 k-points, 17 steps) on 16 vCPUs (Intel Xeon), summing to 11 min.", "Our DFT code, r²SCAN+U single point with band energies, 3 runs (40 atoms, spin-polarised): from 16 s (16 k-points, bands at 15 k-points) to 2.5 min (60 k-points, bands at 80 k-points) on 16 vCPUs, summing to 3.4 min.", "Our DFT code, r²SCAN+U+SOC single point with band energies (40 atoms, 16 k-points, bands at 15 k-points): 1.7 min on 16 vCPUs (Intel Xeon).", "Together these used 6.1 vCPU-hours."]}}